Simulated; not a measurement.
{"material": "amorphous SiO₂/largely crystalline HfO₂ with an oxide layer of 75% Dy and 25% Ba", "family": "dipole layers between amorphous silica and largely crystalline hafnia", "design": {"dopant": "Dy", "codopant": "Ba", "share": 25}, "added_cations_1e14_per_cm2": {"Ba": 1.81, "Dy": 5.44}, "method": "Learned potentials made this structure. NEP89 quenched the two films, and PET-MAD relaxed them, and then, with every mass set to 25 u, melted the middle of the stack at 5000 K, held it at 3200 K for 4.5 ps, cooled it to 1400 K in 9 ps and then to 100 K, and relaxed it. r²SCAN in our DFT code at 500 eV (PAW, Γ point, dipole correction) then relaxed it for up to 12 steps, towards 0.12 eV/Å. Atoms tagged 0 stayed where the potentials put them, and those tagged 2 moved as one body. The undoped stacks' and crystalline oxides' values were calculated beforehand in our DFT code, with the same PAW files. A threshold shift is the vacuum step of a blank, which is the same stack with a layer of HfO₂, less this stack's. The learned potential is poor for open 4f shells, so it melted Y in place of Dy, and only the DFT relaxation tells the two apart. There Dy is trivalent, with its 4f electrons held in the core, so their levels are left out of the gap.", "check_against_measurements": "This method missed its check: for six elements, differences between mean shifts were 0.32 V off, where 0.25 was allowed and predicting no change gives 0.44. That supports a large change's direction, and not its size. The other quantities are unchecked. No measured shift was compared for Ba. Measured with Dy alone, in other stacks: about −0.25 V from a 1 nm cap, of which an unknown share reached the interface (Van Elshocht et al., Journal of Vacuum Science and Technology B 27, 209, 2009).", "limits": "There is no silicon channel, gate metal or fixed charge, and the layer was put at the interface by hand. The potentials have no explicit long-range electrostatics. PET-MAD's energies favour large dipoles more than r²SCAN's do, so it probably exaggerates differences between layers. The slab's free faces can set its gap. The melt's height is fixed by an assumed volume for each oxide, which the added thickness mostly repeats.", "note": "This is one small glass. Its step scatters from glass to glass by 0.6 to 1.2 V, depending on the layer, so only the mean of many is a prediction. A state's shares are as our DFT code divides it among the atoms, and another division would give other shares.", "caution": "Some of these results are doubtful; see the notes after them.", "zero_of_the_shifts": "The blank only adds HfO₂ to HfO₂, which should shift nothing, yet its vacuum step lies 0.26 ± 0.05 V from that of the stack with no layer, for an unknown cause. So the zero of these shifts is unsure by about that much, and those from the blank were mostly more negative than the measured ones.", "threshold_shift_of_all_cells_V": {"mean": -0.667, "standard_error": 0.075, "cells": 128, "mean_from_the_stack_with_no_layer": -0.402}, "r2SCAN": {"vacuum_step_hafnia_less_silica_eV": -0.772, "slab_gap_eV": 4.447, "highest_filled_state_shares": {"Si": 0.03, "O": 0.93, "Hf": 0.01, "Ba": 0.03, "Dy": 0.0}, "lowest_empty_state_shares": {"Si": 0.0, "O": 0.39, "Hf": 0.61, "Ba": 0.0, "Dy": 0.0}, "threshold_shift_V": -1.093, "largest_force_left_eV_per_angstrom": 0.412, "dopants": {"Ba": {"effective_coordination_number": 4.47, "oxygen_bond_angstrom": 2.648, "share_of_its_oxygens_on_Si": 0.78, "share_of_its_oxygens_on_Hf": 0.22}, "Dy": {"effective_coordination_number": 5.8, "oxygen_bond_angstrom": 2.281, "share_of_its_oxygens_on_Si": 0.47, "share_of_its_oxygens_on_Hf": 0.63}}, "Si_O_Si_bridges": 40, "oxygens_on_one_Si": 16, "O_O_bonds": 0}, "structure_from_the_learned_potentials": {"cell_angstrom": [10.5, 10.5, 29.0], "elements": "Si O O O O Si O Si O O O O O O O O Si O O O O Si Si O Si Si Si Si O O O O O O O O O Si O O O Si Si O O O Si O Si Si Si Si O O Si O O O O O O O Si Si O O Si Si O Si O O O O O O O Hf O O O O O O Hf Hf Hf Hf Hf Hf Hf O O Hf Hf Hf Hf Hf Hf Hf Hf Hf Hf O O O O O Hf O O O Hf O O Hf O O O O O O O O O O O O O Hf O O Hf O O O O O Hf O O O O O O Ba Dy O O Dy Ba O Dy O O O O O Dy O O Dy Dy", "tags": "0000011001100101111111111000100010000001101111100111010010010100111111102211121211121211122221211111122122122111212211122212221222112222111221121111111111111111111", "positions_angstrom": [[9.438, 1.567, 7.188], [3.667, 6.087, 7.347], [10.252, 8.343, 5.568], [7.912, 2.169, 7.341], [0.241, 3.894, 8.469], [1.004, 9.229, 10.651], [7.608, 9.593, 13.881], [0.986, 3.529, 7.096], [6.335, 0.138, 7.102], [6.761, 5.731, 11.6], [6.545, 2.362, 11.255], [3.45, 8.221, 8.871], [4.907, 9.695, 5.211], [2.199, 10.023, 14.687], [9.073, 8.654, 8.067], [1.927, 1.563, 15.875], [1.086, 4.922, 12.299], [1.976, 6.185, 12.841], [0.186, 5.193, 10.945], [1.834, 8.246, 16.416], [2.257, 3.885, 11.925], [5.456, 5.693, 10.688], [8.676, 8.641, 14.598], [8.556, 4.081, 10.151], [9.891, 4.848, 9.526], [6.342, 1.71, 7.458], [2.511, 9.424, 8.281], [1.383, 8.343, 5.771], [1.634, 9.036, 12.062], [2.467, 2.821, 7.218], [5.47, 8.047, 7.151], [5.261, 2.635, 6.642], [5.116, 4.204, 10.07], [9.355, 0.16, 6.407], [1.267, 4.969, 6.422], [10.402, 2.577, 6.332], [9.43, 6.233, 8.808], [3.481, 10.419, 5.622], [10.253, 1.352, 8.582], [1.916, 10.117, 9.585], [5.447, 6.611, 9.337], [2.72, 5.62, 6.101], [2.462, 2.303, 11.694], [9.008, 1.758, 10.966], [5.736, 1.796, 8.976], [4.222, 6.162, 11.624], [2.855, 1.033, 14.584], [7.583, 8.795, 5.822], [6.082, 9.27, 6.287], [5.253, 2.629, 10.284], [3.655, 6.249, 13.126], [9.409, 7.742, 9.381], [2.229, 6.995, 5.337], [10.183, 10.211, 10.717], [9.071, 9.065, 6.478], [2.196, 9.582, 5.052], [4.433, 1.014, 14.712], [1.453, 8.596, 7.377], [3.56, 4.339, 5.434], [8.396, 7.928, 10.58], [3.37, 10.364, 7.263], [0.464, 7.926, 9.882], [4.518, 7.212, 8.16], [3.714, 2.834, 6.121], [9.518, 7.581, 13.669], [1.189, 1.92, 10.754], [7.963, 6.158, 16.205], [8.05, 3.023, 11.314], [2.356, 1.631, 13.14], [10.35, 1.235, 10.199], [3.894, 2.019, 10.95], [3.457, 1.497, 5.191], [0.341, 9.885, 21.921], [3.846, 2.111, 22.13], [5.808, 5.958, 19.906], [0.349, 9.036, 18.207], [7.165, 8.661, 18.307], [7.344, 0.639, 23.51], [5.607, 3.413, 20.255], [7.34, 9.885, 21.923], [5.563, 3.35, 16.195], [3.527, 6.474, 19.06], [2.11, 3.826, 20.134], [5.592, 7.046, 23.941], [7.412, 4.708, 19.841], [3.844, 0.638, 23.509], [8.982, 2.151, 17.954], [7.318, 9.929, 19.834], [2.139, 7.758, 18.383], [2.092, 8.476, 22.406], [9.093, 3.23, 22.426], [9.091, 4.604, 23.895], [2.094, 1.789, 23.945], [5.508, 7.384, 18.521], [5.593, 8.476, 22.406], [0.322, 10.303, 19.777], [0.923, 10.114, 16.394], [5.659, 2.27, 18.126], [4.189, 4.817, 16.124], [4.017, 4.758, 19.889], [3.905, 10.289, 19.677], [7.342, 5.896, 23.52], [3.842, 5.896, 23.52], [5.521, 8.74, 20.299], [9.092, 7.045, 23.941], [5.591, 9.85, 23.873], [0.317, 0.982, 17.838], [2.09, 4.604, 23.894], [5.594, 3.228, 22.426], [0.772, 6.363, 18.825], [3.692, 7.675, 13.851], [2.074, 0.844, 19.81], [0.342, 5.895, 23.519], [4.108, 3.792, 18.147], [3.841, 4.636, 21.94], [0.343, 0.639, 23.509], [8.9, 0.717, 19.471], [7.184, 1.34, 17.056], [4.842, 6.591, 16.74], [0.342, 4.637, 21.939], [5.592, 4.604, 23.894], [7.343, 4.638, 21.94], [2.077, 8.804, 20.172], [0.343, 2.114, 22.13], [9.095, 9.848, 23.874], [2.091, 7.045, 23.939], [5.816, 0.764, 19.639], [3.843, 7.359, 22.124], [0.342, 7.359, 22.122], [9.093, 8.475, 22.406], [8.993, 5.918, 19.937], [9.118, 3.397, 20.321], [2.094, 3.228, 22.426], [9.094, 1.788, 23.948], [7.342, 7.359, 22.123], [7.345, 2.114, 22.131], [9.207, 2.71, 15.969], [7.439, 3.446, 18.327], [0.192, 4.701, 19.81], [5.596, 1.788, 23.948], [2.094, 9.851, 23.874], [2.266, 4.367, 16.356], [9.134, 8.795, 20.297], [3.838, 9.884, 21.921], [8.151, 3.47, 12.85], [5.124, 9.167, 15.445], [7.261, 2.747, 15.081], [7.619, 5.113, 15.006], [4.143, 5.08, 14.125], [8.441, 5.709, 12.894], [7.433, 9.936, 11.409], [0.053, 4.683, 13.516], [1.46, 8.131, 13.943], [0.068, 3.608, 18.096], [9.871, 9.493, 15.371], [3.956, 1.125, 18.037], [7.3, 6.133, 17.706], [7.753, 7.71, 15.636], [0.191, 4.318, 15.822], [3.995, 8.901, 18.19], [9.565, 6.07, 16.526], [9.214, 7.458, 18.474], [2.173, 2.448, 18.018]]}, "structure_after_r2SCAN": {"cell_angstrom": [10.5, 10.5, 29.0], "elements": "Si O O O O Si O Si O O O O O O O O Si O O O O Si Si O Si Si Si Si O O O O O O O O O Si O O O Si Si O O O Si O Si Si Si Si O O Si O O O O O O O Si Si O O Si Si O Si O O O O O O O Hf O O O O O O Hf Hf Hf Hf Hf Hf Hf O O Hf Hf Hf Hf Hf Hf Hf Hf Hf Hf O O O O O Hf O O O Hf O O Hf O O O O O O O O O O O O O Hf O O Hf O O O O O Hf O O O O O O Ba Dy O O Dy Ba O Dy O O O O O Dy O O Dy Dy", "tags": "0000011001100101111111111000100010000001101111100111010010010100111111102211121211121211122221211111122122122111212211122212221222112222111221121111111111111111111", "positions_angstrom": [[9.438, 1.567, 7.188], [3.667, 6.087, 7.347], [10.252, 8.343, 5.568], [7.912, 2.169, 7.341], [0.241, 3.894, 8.469], [1.033, 9.273, 10.6], [7.859, 9.863, 13.551], [0.986, 3.529, 7.096], [6.335, 0.138, 7.102], [6.856, 5.693, 11.49], [6.531, 2.515, 11.272], [3.45, 8.221, 8.871], [4.907, 9.695, 5.211], [1.995, 10.444, 14.189], [9.073, 8.654, 8.067], [2.299, 1.787, 15.691], [1.23, 5.12, 12.113], [2.142, 6.345, 12.696], [0.11, 5.356, 10.908], [2.267, 8.763, 16.081], [2.316, 4.155, 11.428], [5.554, 5.751, 10.585], [8.894, 8.894, 14.295], [8.575, 4.07, 10.05], [9.893, 4.861, 9.488], [6.342, 1.71, 7.458], [2.511, 9.424, 8.281], [1.383, 8.343, 5.771], [1.853, 9.043, 11.891], [2.467, 2.821, 7.218], [5.47, 8.047, 7.151], [5.261, 2.635, 6.642], [5.106, 4.28, 9.995], [9.355, 0.16, 6.407], [1.267, 4.969, 6.422], [10.402, 2.577, 6.332], [9.43, 6.233, 8.808], [3.481, 10.419, 5.622], [10.253, 1.352, 8.582], [1.889, 10.19, 9.514], [5.58, 6.626, 9.21], [2.72, 5.62, 6.101], [2.47, 2.554, 11.486], [8.923, 1.742, 10.88], [5.807, 1.82, 8.991], [4.366, 6.462, 11.419], [2.966, 1.277, 14.252], [7.583, 8.795, 5.822], [6.082, 9.27, 6.287], [5.275, 2.714, 10.246], [3.816, 6.494, 12.93], [9.435, 7.736, 9.378], [2.229, 6.995, 5.337], [10.208, 10.237, 10.751], [9.071, 9.065, 6.478], [2.196, 9.582, 5.052], [4.521, 1.027, 14.217], [1.453, 8.596, 7.377], [3.56, 4.339, 5.434], [8.478, 7.858, 10.641], [3.37, 10.364, 7.263], [0.486, 7.973, 9.827], [4.518, 7.212, 8.16], [3.714, 2.834, 6.121], [9.75, 7.816, 13.399], [1.13, 2.014, 10.743], [8.316, 6.482, 15.903], [8.07, 3.081, 11.261], [2.434, 2.214, 13.029], [10.324, 1.256, 10.202], [3.866, 2.1, 10.77], [3.457, 1.497, 5.191], [0.789, 10.306, 21.548], [4.293, 2.532, 21.756], [6.217, 6.375, 19.586], [0.76, 9.422, 17.893], [7.603, 9.052, 17.946], [7.792, 1.06, 23.137], [6.068, 3.832, 19.877], [7.787, 10.306, 21.55], [5.9, 3.522, 15.86], [3.935, 6.896, 18.753], [2.551, 4.237, 19.795], [6.039, 7.467, 23.568], [7.841, 5.17, 19.444], [4.291, 1.058, 23.136], [9.417, 2.602, 17.836], [7.752, 10.355, 19.454], [2.578, 8.187, 18.042], [2.54, 8.897, 22.033], [9.54, 3.65, 22.052], [9.538, 5.024, 23.522], [2.541, 2.21, 23.572], [5.937, 7.774, 18.187], [6.04, 8.897, 22.032], [0.748, 10.706, 19.456], [1.114, 10.511, 16.094], [6.094, 2.654, 17.884], [4.602, 5.062, 15.823], [4.445, 5.174, 19.53], [4.35, 10.676, 19.336], [7.789, 6.316, 23.147], [4.289, 6.317, 23.147], [5.967, 9.136, 19.931], [9.539, 7.466, 23.568], [6.038, 10.271, 23.5], [0.672, 1.376, 17.614], [2.538, 5.024, 23.521], [6.041, 3.649, 22.053], [1.21, 6.766, 18.398], [3.833, 7.903, 13.683], [2.517, 1.234, 19.479], [0.789, 6.316, 23.146], [4.518, 4.17, 17.825], [4.288, 5.057, 21.568], [0.791, 1.06, 23.136], [9.345, 1.151, 19.316], [7.673, 1.66, 16.987], [5.254, 6.848, 16.443], [0.789, 5.058, 21.566], [6.04, 5.025, 23.521], [7.79, 5.059, 21.566], [2.52, 9.202, 19.819], [0.79, 2.535, 21.757], [9.543, 10.269, 23.501], [2.539, 7.466, 23.566], [6.223, 1.17, 19.408], [4.29, 7.78, 21.751], [0.789, 7.78, 21.749], [9.54, 8.896, 22.033], [9.452, 6.341, 19.591], [9.544, 3.804, 19.888], [2.542, 3.649, 22.053], [9.541, 2.209, 23.574], [7.79, 7.78, 21.75], [7.792, 2.534, 21.758], [9.687, 3.014, 15.797], [7.843, 3.941, 17.902], [0.655, 5.152, 19.452], [6.043, 2.209, 23.575], [2.541, 10.272, 23.501], [2.675, 4.66, 16.028], [9.561, 9.192, 19.93], [4.285, 10.305, 21.548], [8.36, 3.611, 12.73], [5.375, 9.404, 15.16], [7.758, 3.056, 14.909], [7.994, 5.35, 14.788], [4.438, 5.316, 13.824], [8.702, 5.94, 12.554], [7.327, 9.983, 11.155], [0.259, 4.838, 13.356], [1.605, 8.339, 13.848], [0.548, 4.022, 17.798], [10.023, 9.669, 15.212], [4.417, 1.507, 17.741], [7.731, 6.515, 17.439], [7.914, 7.947, 15.256], [0.571, 4.668, 15.594], [4.446, 9.282, 17.826], [9.937, 6.501, 16.156], [9.635, 7.874, 18.113], [2.604, 2.788, 17.729]]}, "notes_on_the_results": {"known_limit": "Where our DFT code holds a lanthanide's 4f shell in the core, it uses pslibrary's PAW files with an added f projector. That projector was set by agreement with VASP, so a repeat in VASP isn't wholly independent. "}, "run_times": ["melt and quench of 2 cells with the learned potential PET-MAD, 64 runs (163 atoms): 2,041 to 4,757 s each on 4 vCPUs (AMD EPYC, Intel Xeon).", "r²SCAN relaxation in our DFT code, 128 runs (163 atoms): 119 to 1,450 s each on 16 vCPUs (AMD EPYC, Intel Xeon).", "HSE06 single point in our DFT code, 4 runs (163 atoms): 458 to 1,595 s each on 16 vCPUs (AMD EPYC, Intel Xeon)."]}